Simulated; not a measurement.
{"formula": "Ca2MnIr3Si4", "space_group": "P-4m2", "property": "altermagnetism and spin splitting", "method": {"name": "r²SCAN", "program": "dft", "known_error": "Its classing of a given order agreed with a second analysis for all 137 antiferromagnets in our tests, so it is as sure as the calculated order and structure."}, "notes": ["The values leave out spin–orbit coupling.", "The remaining notes are on the crystal's structure and ground state.", "r²SCAN can give a metal moments that are too large, or that the real one lacks, and can choose the wrong order."], "structure": {"cell": {"a": 4.045, "c": 10.261}, "sites": [["Ca", "2g", 0, 0.5, 0.2507], ["Mn", "1a", 0, 0, 0], ["Ir", "1b", 0.5, 0.5, 0], ["Ir", "2g", 0, 0.5, 0.6264], ["Si", "1c", 0.5, 0.5, 0.5], ["Si", "1d", 0, 0, 0.5], ["Si", "2g", 0, 0.5, 0.8664]], "relaxed_in": "r²SCAN", "starting_structure": "a calculated one from the Alexandria database"}, "values": {"is_altermagnet": false, "largest_spin_moment_within_a_sphere_μB": 3.11}, "ground_state": {"method": "r²SCAN", "program": "dft", "energy_above_hull_meV_per_atom": 76, "magnetic_order": "antiferromagnetic"}, "notes_on_the_results": {"notes": ["In the calculated order, spins are parallel out to 9.04 Å, and opposed in all of the Mn–Mn pairs at 10.26 Å and in all at 11.03 Å. The real crystal's pattern can be another.", "It isn't an altermagnet, since a translation takes one spin's atoms to the other's, which makes the two spins' bands the same at every k-point. None of the orders that were searched is one."]}}